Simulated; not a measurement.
{"formula": "ZrNiCu4", "space_group": "F-43m", "property": "plasma frequency and Fermi velocity", "method": {"name": "r²SCAN", "program": "The DFT code and BoltzTraP2 26.3.1", "known_error": "In our tests on 28 metals, its plasma frequencies missed the measured ones by 13% in the median and were mostly too high, most of all in the magnets Fe and FeSn, at 1.7 and 2.6 times the measured."}, "notes": ["BoltzTraP2 interpolated the bands from 1440 irreducible k-points. The sums over the Fermi surface are at 300 K, without spin–orbit coupling. The plasma frequency is Drude's, unscreened. All electrons are taken to have one mean free path λ, which isn't calculated. Correlations that make electrons heavier are left out."], "structure": {"cell": {"a": 6.775}, "sites": [["Zr", "4a", 0, 0, 0], ["Ni", "4c", 0.25, 0.25, 0.25], ["Cu", "16e", 0.6241, 0.6241, 0.6241]], "relaxed_in": "r²SCAN", "starting_structure": "a calculated one from the Alexandria database"}, "values": {"plasma_frequency_eV": 2.68, "rms_fermi_velocity_1e5_m_per_s": 3.71, "resistivity_times_mean_free_path_1e-16_ohm_m2": 27.2}, "ground_state": {"method": "r²SCAN", "program": "dft", "energy_above_hull_meV_per_atom": 27, "magnetic_order": "none"}, "notes_on_the_results": {"notes": ["On their own k-mesh, these sums have 0.26 states per eV and atom at the Fermi level."]}, "run_times": {"this_property": ["r²SCAN single point with band energies, 7 runs (6 atoms, 8×8×8 k-mesh): from 11 s (bands at 45 k-points) to 31 s (bands at 320 k-points) on 4 vCPUs (AMD EPYC), summing to 2.7 min.", "r²SCAN single point with band energies, 2 runs (6 atoms, 8×8×8 k-mesh): 14 s (bands at 560 k-points) and 19 s (bands at 1,440 k-points) on 16 vCPUs (AMD EPYC).", "BoltzTraP2, band interpolation and Boltzmann transport, 5 runs (6 atoms, 3 bands): from 4 s (45 irreducible k-points) to 35 s (1,440 irreducible k-points) on 4 vCPUs, summing to 56 s.", "Together these used 23 vCPU-minutes."]}}